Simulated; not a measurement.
{"formula": "Li4P2S6", "space_group": "P-3m1", "property": "point defect", "of": {"defect": "N on S's site", "site": ["S", "6i", 0.4416, 0.5584, 0.7534]}, "method": {"name": "r²SCAN supercell at one k-point, searched from several starting structures in PBEsol, corrected for its size, and set against HSE06's band edges", "program": "VASP 6.6.1, with our DFT code for the band edges and the permittivity, and pydefect 0.10.1 for the correction", "known_error": "Twenty-four acceptors' levels were 0.26 eV from measured ones on average, and mostly too deep, and localised holes were up to 0.8 eV too deep; formation energies were 0.5 eV off for Schottky and Frenkel pairs, nearly all in halides, and a like calculation of neutral oxygen vacancies was 0.8 eV off."}, "notes": ["The remaining notes are on the crystal's structure and ground state.", "The gap in r²SCAN is typically 20 to 30% too narrow, by our tests."], "caution": "Some of these results are doubtful; see the notes after them.", "values": {"host_band_gap_eV": 3.72, "stable_charges": [2, 1, 0, -1], "transition_levels": [{"charges": "+2/+1", "above_valence_band_eV": 0.04, "below_conduction_band_eV": 3.68}, {"charges": "+1/0", "above_valence_band_eV": null, "below_conduction_band_eV": null}, {"charges": "0/-1", "above_valence_band_eV": 0.75, "below_conduction_band_eV": 2.97, "kind": "hole localised at the defect"}], "formation_energy_with_fermi_level_at_valence_band_top_eV": {"+2": 2.49, "+1": 2.53, "0": 2.59, "-1": 3.34}, "formation_energy_with_fermi_level_in_mid_gap_eV": 1.48, "growth_for_these_energies": {"favours_the_defect": "most", "chemical_potentials_from_elements_at_0_K_eV": {"N": -1.03, "S": -0.81}, "in_equilibrium_with": ["N₂ gas at 1000 K and 1 bar", "elemental P", "solid Li₂S from the Materials Project"]}, "unpaired_electrons": {"+2": 1, "+1": 0, "0": 1, "-1": 0}, "capture_of_a_carrier": {"charge_before": 0, "captures": "electron", "zero_phonon_line_eV": 2.97, "relaxation_energy_eV": 0.91, "mean_phonon_energy_meV": 53, "huang_rhys_factor": 17.4, "classical_barrier_to_nonradiative_capture_eV": 1.16, "emission_peak_if_radiative_eV": 2.06, "emission_width_at_300_K_eV": 0.59}}, "structure": {"cell": {"a": 10.541, "c": 6.608}, "sites": [["Li", "6g", 0.3331, 0, 0], ["Li", "6h", 0.3335, 0, 0.5], ["P", "2c", 0, 0, 0.3302], ["P", "2d", "1/3", "2/3", 0.1654], ["P", "2d", "1/3", "2/3", 0.8239], ["S", "6i", 0.1082, 0.8918, 0.7412], ["S", "6i", 0.2253, 0.7747, 0.2392], ["S", "6i", 0.4416, 0.5584, 0.7534]], "relaxed_in": "r²SCAN", "starting_structure": "a calculated one from the Materials Cloud three-dimensional crystals database, as copied in the data set Massive Atomic Diversity"}, "ground_state": {"method": "r²SCAN", "program": "our DFT code", "energy_above_hull_meV_per_atom": 0, "magnetic_order": "none"}, "notes_on_the_results": {"notes": ["Charges from +3 to −1 were calculated, in a supercell of 72 atoms whose images lie 10.5 Å apart. There, at one mean-value k-point, away from Γ, VASP relaxed 17 defect structures with PBEsol, and then, with r²SCAN, the best at each charge that the defect held. A relaxation stops, often at its first step in the second functional, once it is predicted to gain under 4 meV more in the first or 8 meV in the second, and that gain is counted. One that runs out of steps may have up to 50 meV left. The size correction (after Kumagai and Oba) uses a static permittivity of 9.2 to 11.3 by axis. Of three sites it is on the one that is lowest at a charge of −1, by 0.00 and 0.02 eV in PBEsol. Its other charges were started only there, and on another site its levels may differ.", "Aligned by the mean electrostatic potential, HSE06's valence-band top lies 0.45 eV below r²SCAN's, and its conduction-band bottom 0.20 eV above r²SCAN's, whose gap is 3.08 eV with the supercell's settings. Unless it is said below, a deep level stays put while those edges move, so its depth changes by that edge's shift.", "The level (+1/0) isn't settled, since if the localised hole comes out too deep, it comes out too near the valence band. The crossing (+1/−1) doesn't depend on that, and lies 0.40 eV above the valence-band top. At the level (0/−1) the hole is localised on a single N (one with 4 Li and 1 P neighbours). Its energy is taken from the orbital that it empties, in the distorted cell with that orbital filled, since r²SCAN would spread it out, and moves with the valence-band top from r²SCAN to HSE06.", "At a charge of −1, it has 1 P at 1.58 Å, where S had 1 P at 2.03 Å. At a charge of +1, it has 1 P at 1.63 Å and 1 S at 1.88 Å, where S had 1 P at 2.03 Å, and lies 1.0 Å off the site. At a charge of +2, with one unpaired electron and 82% of the atoms' spin on one N and one S, it has 1 P at 1.68 Å and 1 S at 1.72 Å, where S had 1 P at 2.03 Å, and lies 1.1 Å off the site, and one S atom has moved 0.8 Å towards the defect's site. At a charge of 0 the defect has the localised hole. 62% of its orbital is on one N, with 24% in all on two S nearby. The N's bond to P, of 1.58 Å, lengthens by 0.03 Å, and its 4 bonds to Li, of 2.14 to 2.20 Å, lengthen by between 0.23 and 0.41 Å. The N moves 0.20 Å relative to those neighbours.", "At a charge of 0 the defect can capture an electron from the conduction-band bottom, which frees 2.97 eV. The atoms then move, by 1.9 amu^½ Å in mass-weighted distance, and give 0.91 eV to phonons, so the emission peaks at 2.06 eV. Of that relaxation, 0.21 eV is the correction for the cell's size, mostly for the ions' polarisation beyond it. The motion and its forces are only those within the cell. By the forces that set off that motion, the phonons' mean energy is 53 meV, and so the Huang–Rhys factor is 17. That makes the band 0.52 eV wide at half its height in the cold, and 0.59 eV at 300 K. The two states' parabolas cross 1.2 eV up, which is the classical barrier to capture without light. Any error in HSE06's gap passes into these energies. Stiff modes rule the phonons' mean energy, so the Huang–Rhys factor is a lower bound. The electron is taken from its band's edge, though by this method it first traps itself in this crystal, by 0.68 eV, which would lower the zero-phonon line by as much. In our tests in GaN, this method's emission peaks were 0.15 to 0.9 eV too low.", "That near the valence-band top, and at so high a charge, (+2/+1) may not lie in the gap at all, given the error of the correction for the cell's size.", "These numbers aren't settled, and are only for information. Counted from the valence-band top, the runs put the level (+1/0) at 0.06 eV.", "With the Fermi level at the valence-band top, the formation energy is 3.83 eV at a charge of +3. By these runs that charge is never stable, and in a larger cell the defect may not keep it.", "N₂ is taken as no richer than at 1000 K and 1 bar, and all else is at 0 K. With the Fermi level less than 0.38 eV below the conduction-band bottom its energy is below zero, so it would form until it had pushed the Fermi level back.", "The level (+2/+1) lies inside r²SCAN's own valence band, and would leave the gap if it moved with that edge to HSE06's. The charge +1 is stable by only 0.01 eV, which is within this method's error, so it may not be stable at all. Only the nearest neighbours are listed, so longer bonds may be left out. HSE06 often makes so wide a gap too narrow, by a few tenths of an eV or, in the widest, by over 2 eV, so levels may lie further from one edge or both than is given, and one just inside the true gap may be missed. The edges' error also passes into the formation energies of charged states, and of those with a shallow or localised carrier.", "The remaining notes are on the crystal's structure and ground state.", "Learned potentials relaxed some other structures of this formula and put them higher, and DFT didn't calculate them, so one may still be lower."]}, "run_times": {"this_property": ["Our DFT code, r²SCAN single point (36 atoms, 18 k-points): 13 s on 4 vCPUs (Intel Xeon).", "Our DFT code, HSE06 single point with band energies (36 atoms, 9 k-points, bands at 2 k-points): 2.0 min on 16 vCPUs (Intel Xeon).", "Our DFT code, r²SCAN single point with band energies (36 atoms, 36 k-points, bands at 4 k-points): 13 s on 16 vCPUs (AMD EPYC).", "Our DFT code, r²SCAN DFPT Γ-point phonons, permittivity and Born charges with their ground state (36 atoms, 18 k-points, further k-points of its own for the field's response): 63 s on 16 vCPUs (Intel Xeon).", "pydefect, finite-size charge corrections, 33 runs: 1 to 6 s each on 4 vCPUs, summing to 94 s.", "Its runs, timed or not, include those on the perfect crystal, and any on an element, but not those behind its hull of competing phases."]}}